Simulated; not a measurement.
{"formula": "C8H10Cl2N6Zn", "space_group": "C2/c", "property": "Bader charges", "method": {"name": "r²SCAN+rVV10, with Bader's analysis of the density", "program": "our DFT code", "known_error": "In our tests on over 100 crystals, our DFT code's and VASP's mean charges of an element differed by 0.01 e in the median, and by about 0.3 e at most, in perchlorates, where our DFT code's match a calculation with all the electrons."}, "notes": ["Sites are numbered by element in the order of the structure's list, and are given only where an element's atoms differ by 0.05 e or more.", "A Bader charge is not an oxidation state: in a salt it's usually smaller, and in an alloy it also counts how the atoms share the space.", "Our own script averages the atoms' charges, and gives any maximum of the density on a bond between two like atoms of a non-metal or metalloid to those atoms.", "The remaining notes are on the crystal's structure and ground state.", "In a crystal of molecules, the gap in r²SCAN+rVV10 was typically 35 to 45% narrower than by G₀W₀ in our tests."], "structure": {"cell": {"a": 17.045, "b": 6.163, "c": 11.306, "beta": 98.39}, "sites": [["Zn", "4e", 0, 0.045, 0.25], ["C", "8f", 0.0798, 0.4261, 0.3738], ["C", "8f", 0.1453, 0.444, 0.9236], ["C", "8f", 0.1656, 0.1803, 0.3084], ["C", "8f", 0.2285, 0.3085, 0.3563], ["N", "8f", 0.091, 0.2429, 0.3179], ["N", "8f", 0.1347, 0.2619, 0.9841], ["N", "8f", 0.2197, 0.495, 0.4128], ["H", "8f", 0.0196, 0.4755, 0.3805], ["H", "8f", 0.0796, 0.2019, 0.9849], ["H", "8f", 0.1826, 0.1697, 0.0178], ["H", "8f", 0.1728, 0.0299, 0.2625], ["H", "8f", 0.2111, 0.2412, 0.6501], ["Cl", "8f", 0.0562, 0.1589, 0.6211]], "relaxed_in": "r²SCAN+rVV10", "starting_structure": "a measured one from the Crystallography Open Database"}, "values": {"mean_charges_e": {"Zn": 1.19, "C": 0.69, "N": -1.32, "H": 0.26, "Cl": -0.69}, "charges_of_unlike_sites_e": {"C1": 0.59, "C2": 1.15, "C3": 0.48, "C4": 0.56, "N1": -1.36, "N2": -1.32, "N3": -1.29, "H1": 0.12, "H2": 0.47, "H3": 0.5, "H4": 0.1, "H5": 0.1}, "mean_basin_volumes_Å3": {"Zn": 12.1, "C": 9.1, "N": 15.8, "H": 4.8, "Cl": 31.4}}, "ground_state": {"method": "r²SCAN+rVV10", "program": "our DFT code", "energy_above_hull_meV_per_atom": 177, "magnetic_order": "none"}, "notes_on_the_results": {"notes": ["The remaining notes are on the crystal's structure and ground state.", "Its volume ends 6% smaller than in the measured structure from which it began. The calculation leaves out thermal and zero-point expansion."]}, "run_times": {"this_property": ["Our DFT code, r²SCAN+rVV10 single point with Bader charges (54 atoms, 72 k-points): 31 s on 16 vCPUs (Intel Xeon)."]}}